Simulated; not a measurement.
{"material": "PdCoO₂ on 6H-SiC(000-1)", "family": "contacts to silicon carbide", "design": {"semiconductor": "6H-SiC", "face": "(000-1)", "contact": "PdCoO2"}, "name": "PdCoO₂ on 6H-SiC(000-1)", "semiconductor": "6H-SiC", "semiconductor_face": "(000-1)", "contact": "PdCoO2", "contact_structure": "delafossite", "contact_space_group": "R-3m", "spin": "none, so any magnetic order is left out", "terminating_element": null, "segregated_element": null, "method": "Periodic cells of alternating semiconductor and contact, each with two interfaces and its own orientation of the contact, which takes the strain. The learned potential PET-MAD chose each cell's endings and arrangement. Our DFT code then relaxed all but the semiconductor's middle in r²SCAN (PAW, 480 eV). A barrier joins r²SCAN's Fermi level to the bulk's HSE06 band edges through the electrostatic potential in that middle, with spin–orbit coupling in the valence edge. It is the named face's, and the interface energy is the mean of that face's and the opposite one's. The interface energy is against the bulk semiconductor and the strained contact, whose strain energy is the learned potential's, at the chemical potentials given, which are in the middle of any range that is left free, and against the pure element for any added atoms. That with no reservoir has each cell at the potentials that favour it least, of those that the two crystals allow. A relaxation has settled once its forces are under 0.12 eV/Å and the next step promises under 0.03 eV, or once they are under 0.35 eV/Å and two steps have gained under 0.03 eV.", "check_against_measurements": {"summary": "This method failed its comparison with measurements on such contacts. Against 8 published barriers of cleanly laid or reacted contacts on bare 6H-SiC, it was 0.39 eV off (root mean square), and 0.18 eV too high on average. Seven more, on oxygen-covered 3C-SiC, were 0.71 eV too low. Over all 15, the difference between two contacts was 0.51 eV off, which is worse than the 0.41 eV of predicting none, and had the right sign in only 12 of 23 pairs that differ by 0.2 eV or more. Most compounds, and interface energies, are unchecked. The calculated gaps are 0.11 to 0.14 eV under the measured ones in Hara's thesis (Kyoto University). So these values are this method's, and aren't known to be a real contact's.", "properties": {}}, "notes": ["on this polar face the barrier is rough, as the potential's slope in the semiconductor's middle is followed in a straight line to the face", "every interface is clean and at 0 K; the search lets the outer 3 to 4 Å of each crystal mix, which for a reactive metal can take up most or all of the contact, as that may be only 11 Å thick", "the search is short and can miss the lowest arrangement, and the barriers have no image lowering or band bending", "the k-mesh is shifted to leave out the zone's centre, so states at a band's very edge aren't sampled; a negative barrier means that the Fermi level lies in the band, and its size is rough", "VASP supplied the band edges' small steps from the k-mesh to the true extrema, and the spin–orbit shift", "the search could add or remove outer atoms, so the element that meets the contact needn't be the one that usually ends this face"], "caution": "Some of these results are doubtful; see the notes after them.", "electron_barrier_eV": 0.88, "hole_barrier_eV": 2.03, "hse06_band_gap_eV": 2.91, "interface_energy_J_per_m2": -2.61, "interface_energy_with_no_reservoir_J_per_m2": -0.0, "values_are": "means over the cells", "cells_without_a_result": 0, "barrier_standard_error_eV": 0.27, "barrier_standard_error_is": "from the 0.27 eV by which such a contact's cells usually scatter", "chemical_potentials_against_the_elements_eV": {"Si": -0.36, "C": -0.36, "Pd": -1.44, "Co": -1.44, "O": -0.72}, "cells": [{"contact_face": "(0001)", "contact_strains_percent": [-4.0, -4.0], "area_angstrom2": 57.4, "formula": "C63Co18O47Pd18Si71", "electron_barrier_eV": 0.88, "hole_barrier_eV": 2.03, "interface_energy_J_per_m2": -2.61, "rough_electron_barrier_at_the_opposite_face_eV": 0.66, "k_mesh": [4, 4, 1], "largest_force_eV_per_angstrom": 0.551, "relaxation_settled": false, "thickest_mixed_layer_angstrom": 1.4, "contact_atoms": 83, "contact_atoms_over_3.6_angstrom_from_the_semiconductors": 37, "structure_from_the_learned_potential": {"lattice_angstrom": [[6.153, 5.329, 0.0], [-7.692, 2.664, 0.0], [1.448, 0.982, 37.905]], "species": ["Co", "O", "O", "O", "O", "O", "O", "O", "O", "O", "Co", "Co", "Co", "Co", "Co", "Co", "Si", "Co", "Co", "O", "O", "O", "O", "O", "O", "O", "O", "O", "Si", "Si", "Si", "Si", "Si", "Si", "Si", "C", "C", "C", "C", "C", "C", "C", "Si", "Si", "Si", "Si", "Si", "Si", "Si", "C", "C", "C", "C", "C", "C", "C", "Si", "Si", "Si", "Si", "Si", "Si", "Si", "C", "C", "C", "C", "C", "C", "C", "Si", "Si", "Si", "Si", "Si", "Si", "Si", "C", "C", "C", "C", "C", "C", "C", "Si", "Si", "Si", "Si", "Si", "Si", "Si", "C", "C", "C", "C", "C", "C", "C", "Si", "Si", "Si", "Si", "Si", "Si", "Si", "C", "C", "C", "C", "C", "C", "C", "Si", "Si", "Si", "Si", "Si", "Si", "Si", "C", "C", "C", "C", "C", "C", "C", "Si", "Si", "Si", "Si", "Si", "Si", "Si", "C", "C", "C", "C", "C", "C", "C", "Si", "Si", "Si", "Si", "Si", "Si", "Si", "C", "C", "C", "C", "C", "C", "C", "O", "O", "Si", "Si", "Si", "Si", "Si", "O", "O", "O", "O", "O", "O", "O", "Si", "Si", "O", "O", "Pd", "Pd", "Pd", "Pd", "Pd", "Pd", "Pd", "Pd", "Pd", "O", "O", "O", "O", "O", "O", "O", "O", "O", "Co", "Co", "Co", "Co", "Co", "Co", "Co", "Co", "Co", "O", "O", "O", "O", "O", "O", "O", "O", "O", "Pd", "Pd", "Pd", "Pd", "Pd", "Pd", "Pd", "Pd", "Pd"], "cartesian_positions_angstrom": [[0.204, 2.668, -15.255], [3.622, 3.923, -14.314], [-3.633, 3.942, -14.299], [-1.544, 5.644, -14.32], [0.96, 4.73, -14.248], [-5.638, 2.202, -14.257], [-2.953, 1.196, -14.218], [1.419, 2.211, -13.991], [-1.091, 2.829, -13.925], [-0.494, 0.411, -14.077], [-4.603, 5.169, -13.282], [-2.517, 6.801, -13.301], [-2.148, 4.204, -13.261], [-0.009, 5.988, -13.316], [-4.079, 2.419, -13.299], [2.539, 5.053, -13.277], [-1.564, 1.389, -13.117], [0.4, 3.356, -12.937], [-6.595, 3.344, -13.089], [1.528, 6.273, -12.373], [-3.094, 5.414, -12.243], [4.205, 5.219, -12.106], [-4.969, 3.789, -12.036], [-2.589, 2.292, -12.031], [-0.806, 4.526, -11.98], [1.86, 3.848, -11.965], [-0.106, 1.743, -11.954], [-0.738, 7.191, -12.003], [-4.636, 4.355, -10.419], [4.555, 4.499, -10.413], [-1.45, 4.482, -10.382], [-0.102, 7.112, -10.409], [1.586, 4.371, -10.362], [-3.03, 1.855, -10.389], [-0.016, 1.77, -10.243], [1.534, 6.226, -9.878], [-3.042, 3.594, -9.799], [3.106, 3.511, -9.784], [-1.591, 6.231, -9.77], [-6.176, 3.533, -9.732], [0.029, 3.547, -9.712], [-1.564, 0.904, -9.719], [1.533, 6.221, -7.907], [-3.068, 3.571, -7.875], [3.093, 3.542, -7.865], [-1.56, 6.226, -7.859], [-6.156, 3.546, -7.837], [0.014, 3.559, -7.823], [-1.55, 0.897, -7.824], [-4.604, 2.662, -7.278], [-0.002, 5.346, -7.269], [3.061, 5.328, -7.267], [1.553, 2.663, -7.246], [-1.538, 2.68, -7.246], [6.144, 5.332, -7.235], [-3.077, 5.327, -7.233], [-4.61, 2.663, -5.358], [-3.076, 5.332, -5.336], [-1.539, 2.67, -5.343], [-0.0, 5.338, -5.353], [-0.005, 0.001, -5.333], [1.545, 2.661, -5.343], [3.069, 5.329, -5.35], [-6.151, 3.548, -4.724], [3.077, 3.556, -4.721], [-3.078, 3.554, -4.722], [-1.538, 6.218, -4.719], [-1.546, 0.893, -4.724], [0.004, 3.556, -4.728], [1.536, 6.22, -4.728], [-6.153, 3.553, -2.831], [3.077, 3.553, -2.831], [-3.077, 3.553, -2.831], [-1.538, 6.217, -2.831], [-1.538, 0.888, -2.831], [0.0, 3.553, -2.831], [1.538, 6.217, -2.831], [0.0, 1.776, -2.204], [1.538, 4.441, -2.204], [-4.615, 4.441, -2.204], [4.615, 4.441, -2.204], [-3.077, 1.776, -2.204], [-1.538, 4.441, -2.204], [0.0, 7.105, -2.204], [0.0, 1.776, -0.317], [1.538, 4.441, -0.317], [-4.615, 4.441, -0.317], [4.615, 4.441, -0.317], [-3.077, 1.776, -0.317], [-1.538, 4.441, -0.317], [0.0, 7.105, -0.317], [-4.615, 2.664, 0.307], [-3.077, 5.329, 0.307], [-1.538, 2.664, 0.307], [0.0, 5.329, 0.307], [0.0, 0.0, 0.307], [1.538, 2.664, 0.307], [3.077, 5.329, 0.307], [-4.615, 2.664, 2.2], [-3.077, 5.329, 2.2], [-1.538, 2.664, 2.2], [0.0, 5.329, 2.2], [0.0, 0.0, 2.2], [1.538, 2.664, 2.2], [3.077, 5.329, 2.2], [0.0, 1.776, 2.831], [1.538, 4.441, 2.831], [-4.615, 4.441, 2.831], [4.615, 4.441, 2.831], [-3.077, 1.776, 2.831], [-1.538, 4.441, 2.831], [0.0, 7.105, 2.831], [0.001, 1.77, 4.717], [1.54, 4.438, 4.716], [-4.614, 4.438, 4.717], [4.609, 4.438, 4.716], [-3.076, 1.778, 4.721], [-1.539, 4.437, 4.715], [-0.002, 7.101, 4.717], [-6.151, 3.548, 5.347], [3.076, 3.546, 5.351], [-3.078, 3.557, 5.354], [-1.548, 6.214, 5.338], [-1.539, 0.882, 5.35], [0.004, 3.546, 5.335], [1.54, 6.217, 5.342], [0.008, 3.548, 7.215], [-1.55, 6.207, 7.221], [1.531, 6.219, 7.226], [-6.142, 3.545, 7.234], [3.078, 3.541, 7.243], [-1.537, 0.876, 7.243], [-3.076, 3.56, 7.246], [-0.018, 5.329, 7.82], [-1.53, 2.666, 7.836], [3.058, 5.314, 7.863], [-1.519, 7.973, 7.858], [1.545, 2.654, 7.877], [-4.607, 2.664, 7.879], [-3.078, 5.334, 7.915], [-0.025, 5.334, 9.685], [-1.54, 2.67, 9.706], [-1.489, 7.958, 9.738], [3.054, 5.292, 9.746], [1.557, 2.648, 9.775], [-4.596, 2.685, 9.78], [-3.068, 5.321, 9.838], [-1.522, 0.861, 10.235], [0.013, 3.559, 10.313], [1.503, 6.215, 10.325], [-3.035, 3.526, 10.436], [-6.147, 3.544, 10.459], [-1.517, 6.206, 10.495], [3.057, 3.556, 10.51], [1.092, 6.118, 11.696], [0.14, 3.817, 11.703], [-1.449, 0.847, 12.002], [-6.157, 3.596, 12.354], [-2.951, 3.456, 12.386], [-1.624, 6.283, 12.425], [3.13, 3.528, 12.428], [4.643, 4.655, 12.583], [-0.176, 1.617, 12.587], [-2.765, 1.55, 12.612], [-3.144, 5.172, 12.661], [-4.534, 2.953, 12.71], [2.084, 2.35, 13.022], [-0.67, 7.558, 13.04], [-0.693, 3.51, 13.095], [1.842, 6.406, 13.125], [2.3, 4.714, 13.307], [-0.753, 5.227, 13.398], [-2.656, 3.477, 15.151], [-0.094, 2.76, 15.181], [-4.631, 1.63, 15.304], [-7.173, 2.617, 15.33], [-5.218, 4.446, 15.281], [-3.118, 6.166, 15.352], [-2.022, 0.868, 15.375], [2.075, 4.424, 15.364], [-0.617, 5.32, 15.436], [-2.086, 0.876, 17.452], [-4.649, 1.771, 17.441], [2.011, 4.406, 17.34], [-7.229, 2.626, 17.417], [-0.568, 5.299, 17.405], [-0.076, 2.573, 17.374], [-3.098, 6.173, 17.422], [-2.619, 3.47, 17.405], [-5.153, 4.344, 17.339], [-0.555, 1.144, 18.439], [-3.125, 2.036, 18.452], [3.549, 4.705, 18.376], [-5.684, 2.918, 18.429], [0.992, 5.602, 18.374], [1.487, 2.885, 18.294], [-1.582, 6.47, 18.437], [-1.086, 3.78, 18.363], [-3.622, 4.663, 18.362], [0.992, 1.462, 19.423], [-1.577, 2.324, 19.463], [5.076, 4.985, 19.455], [-4.157, 3.217, 19.468], [2.512, 5.858, 19.438], [3.02, 3.203, 19.239], [-0.037, 6.768, 19.453], [0.493, 4.082, 19.22], [-2.101, 4.977, 19.443], [2.477, 5.808, 21.49], [-0.069, 6.766, 21.504], [0.189, 4.184, 21.146], [5.089, 4.977, 21.497], [-2.146, 4.955, 21.531], [-1.591, 2.264, 21.517], [3.209, 3.146, 21.196], [-4.172, 3.176, 21.531], [0.994, 1.495, 21.525]]}, "structure_relaxed_in_r2scan": {"lattice_angstrom": [[6.153, 5.329, 0.0], [-7.692, 2.664, 0.0], [1.385, 0.572, 38.072]], "species": ["Co", "O", "O", "O", "O", "O", "O", "O", "O", "O", "Co", "Co", "Co", "Co", "Co", "Co", "Si", "Co", "Co", "O", "O", "O", "O", "O", "O", "O", "O", "O", "Si", "Si", "Si", "Si", "Si", "Si", "Si", "C", "C", "C", "C", "C", "C", "C", "Si", "Si", "Si", "Si", "Si", "Si", "Si", "C", "C", "C", "C", "C", "C", "C", "Si", "Si", "Si", "Si", "Si", "Si", "Si", "C", "C", "C", "C", "C", "C", "C", "Si", "Si", "Si", "Si", "Si", "Si", "Si", "C", "C", "C", "C", "C", "C", "C", "Si", "Si", "Si", "Si", "Si", "Si", "Si", "C", "C", "C", "C", "C", "C", "C", "Si", "Si", "Si", "Si", "Si", "Si", "Si", "C", "C", "C", "C", "C", "C", "C", "Si", "Si", "Si", "Si", "Si", "Si", "Si", "C", "C", "C", "C", "C", "C", "C", "Si", "Si", "Si", "Si", "Si", "Si", "Si", "C", "C", "C", "C", "C", "C", "C", "Si", "Si", "Si", "Si", "Si", "Si", "Si", "C", "C", "C", "C", "C", "C", "C", "O", "O", "Si", "Si", "Si", "Si", "Si", "O", "O", "O", "O", "O", "O", "O", "Si", "Si", "O", "O", "Pd", "Pd", "Pd", "Pd", "Pd", "Pd", "Pd", "Pd", "Pd", "O", "O", "O", "O", "O", "O", "O", "O", "O", "Co", "Co", "Co", "Co", "Co", "Co", "Co", "Co", "Co", "O", "O", "O", "O", "O", "O", "O", "O", "O", "Pd", "Pd", "Pd", "Pd", "Pd", "Pd", "Pd", "Pd", "Pd"], "cartesian_positions_angstrom": [[0.49, 3.556, -15.085], [3.695, 4.265, -14.426], [-3.592, 4.405, -14.312], [-1.473, 5.989, -14.38], [1.136, 5.213, -14.702], [-5.58, 2.69, -14.405], [-2.91, 1.668, -14.412], [1.461, 2.667, -13.868], [-1.089, 3.308, -13.888], [-0.414, 0.85, -14.261], [-4.557, 5.603, -13.238], [-2.446, 7.23, -13.416], [-2.163, 4.667, -13.222], [0.138, 6.231, -13.562], [-4.042, 2.822, -13.402], [2.618, 5.454, -13.527], [-1.53, 1.804, -13.242], [0.331, 3.804, -12.757], [-6.555, 3.682, -13.166], [1.609, 6.618, -12.583], [-3.07, 6.066, -12.001], [4.146, 5.697, -12.472], [-4.908, 4.127, -12.046], [-2.589, 2.604, -12.062], [-0.946, 4.718, -11.808], [1.952, 4.226, -11.998], [-0.096, 1.908, -11.999], [-0.675, 7.369, -12.102], [-4.662, 4.392, -10.379], [4.607, 4.299, -10.44], [-1.452, 4.487, -10.265], [-0.114, 7.13, -10.491], [1.619, 4.436, -10.372], [-3.026, 1.882, -10.502], [-0.021, 1.785, -10.322], [1.532, 6.268, -9.918], [-3.064, 3.601, -9.761], [3.084, 3.502, -9.73], [-1.543, 6.24, -9.685], [-6.19, 3.536, -9.755], [0.058, 3.549, -9.696], [-1.563, 0.854, -9.841], [1.533, 6.238, -7.94], [-3.078, 3.568, -7.868], [3.085, 3.536, -7.854], [-1.541, 6.236, -7.832], [-6.168, 3.546, -7.864], [0.025, 3.549, -7.832], [-1.555, 0.875, -7.908], [-4.617, 2.667, -7.262], [0.012, 5.343, -7.252], [3.06, 5.331, -7.277], [1.552, 2.653, -7.22], [-1.541, 2.659, -7.261], [6.139, 5.343, -7.228], [-3.071, 5.331, -7.219], [-4.615, 2.663, -5.358], [-3.074, 5.33, -5.339], [-1.542, 2.662, -5.357], [0.008, 5.336, -5.355], [-0.007, 0.008, -5.341], [1.543, 2.66, -5.339], [3.07, 5.333, -5.365], [-6.151, 3.55, -4.716], [3.078, 3.559, -4.718], [-3.078, 3.553, -4.72], [-1.534, 6.221, -4.718], [-1.547, 0.89, -4.721], [-0.002, 3.556, -4.724], [1.54, 6.222, -4.721], [-6.153, 3.553, -2.831], [3.077, 3.553, -2.831], [-3.077, 3.553, -2.831], [-1.538, 6.217, -2.831], [-1.538, 0.888, -2.831], [0.0, 3.553, -2.831], [1.538, 6.217, -2.831], [0.0, 1.776, -2.204], [1.538, 4.441, -2.204], [-4.615, 4.441, -2.204], [4.615, 4.441, -2.204], [-3.077, 1.776, -2.204], [-1.538, 4.441, -2.204], [0.0, 7.105, -2.204], [0.0, 1.776, -0.317], [1.538, 4.441, -0.317], [-4.615, 4.441, -0.317], [4.615, 4.441, -0.317], [-3.077, 1.776, -0.317], [-1.538, 4.441, -0.317], [0.0, 7.105, -0.317], [-4.615, 2.664, 0.307], [-3.077, 5.329, 0.307], [-1.538, 2.664, 0.307], [0.0, 5.329, 0.307], [0.0, 0.0, 0.307], [1.538, 2.664, 0.307], [3.077, 5.329, 0.307], [-4.615, 2.664, 2.2], [-3.077, 5.329, 2.2], [-1.538, 2.664, 2.2], [0.0, 5.329, 2.2], [0.0, 0.0, 2.2], [1.538, 2.664, 2.2], [3.077, 5.329, 2.2], [0.0, 1.776, 2.831], [1.538, 4.441, 2.831], [-4.615, 4.441, 2.831], [4.615, 4.441, 2.831], [-3.077, 1.776, 2.831], [-1.538, 4.441, 2.831], [0.0, 7.105, 2.831], [-0.001, 1.774, 4.72], [1.542, 4.44, 4.72], [-4.615, 4.44, 4.72], [4.612, 4.441, 4.718], [-3.075, 1.78, 4.723], [-1.539, 4.441, 4.719], [-0.001, 7.104, 4.72], [-6.154, 3.551, 5.344], [3.079, 3.549, 5.352], [-3.078, 3.559, 5.352], [-1.547, 6.217, 5.341], [-1.539, 0.884, 5.354], [0.004, 3.55, 5.338], [1.541, 6.22, 5.344], [0.007, 3.55, 7.221], [-1.549, 6.212, 7.226], [1.53, 6.223, 7.231], [-6.143, 3.549, 7.234], [3.078, 3.542, 7.244], [-1.539, 0.879, 7.245], [-3.077, 3.562, 7.245], [-0.017, 5.331, 7.816], [-1.531, 2.668, 7.833], [3.057, 5.316, 7.86], [-1.52, 7.979, 7.857], [1.545, 2.656, 7.87], [-4.609, 2.67, 7.873], [-3.077, 5.335, 7.91], [-0.033, 5.336, 9.688], [-1.546, 2.666, 9.708], [-1.494, 7.968, 9.746], [3.052, 5.291, 9.751], [1.554, 2.651, 9.773], [-4.599, 2.696, 9.781], [-3.068, 5.326, 9.843], [-1.532, 0.863, 10.241], [0.006, 3.559, 10.308], [1.499, 6.222, 10.322], [-3.036, 3.531, 10.424], [-6.146, 3.557, 10.449], [-1.516, 6.213, 10.492], [3.051, 3.556, 10.5], [1.088, 6.139, 11.694], [0.157, 3.826, 11.7], [-1.453, 0.853, 12.011], [-6.149, 3.601, 12.35], [-2.962, 3.463, 12.369], [-1.619, 6.293, 12.414], [3.118, 3.523, 12.42], [4.646, 4.659, 12.579], [-0.178, 1.626, 12.573], [-2.767, 1.548, 12.622], [-3.152, 5.171, 12.629], [-4.54, 2.957, 12.693], [2.088, 2.348, 13.04], [-0.678, 7.575, 13.048], [-0.676, 3.505, 13.115], [1.831, 6.4, 13.137], [2.305, 4.713, 13.31], [-0.783, 5.226, 13.394], [-2.661, 3.521, 15.146], [-0.107, 2.82, 15.238], [-4.635, 1.654, 15.308], [-7.18, 2.658, 15.345], [-5.226, 4.465, 15.3], [-3.126, 6.204, 15.339], [-2.03, 0.902, 15.396], [2.075, 4.454, 15.372], [-0.629, 5.36, 15.439], [-2.074, 0.91, 17.459], [-4.647, 1.808, 17.442], [2.014, 4.436, 17.349], [-7.22, 2.665, 17.418], [-0.57, 5.33, 17.416], [-0.068, 2.622, 17.409], [-3.085, 6.2, 17.426], [-2.601, 3.516, 17.422], [-5.152, 4.395, 17.349], [-0.546, 1.181, 18.461], [-3.115, 2.081, 18.45], [3.561, 4.724, 18.386], [-5.673, 2.954, 18.448], [0.986, 5.636, 18.39], [1.491, 2.93, 18.344], [-1.577, 6.508, 18.459], [-1.077, 3.826, 18.412], [-3.612, 4.704, 18.39], [0.998, 1.494, 19.466], [-1.566, 2.366, 19.491], [5.079, 5.017, 19.478], [-4.152, 3.26, 19.488], [2.517, 5.902, 19.396], [3.038, 3.226, 19.279], [-0.029, 6.804, 19.478], [0.489, 4.125, 19.297], [-2.097, 5.021, 19.478], [2.541, 5.992, 21.37], [-0.057, 6.772, 21.564], [0.372, 4.189, 21.303], [5.086, 4.978, 21.544], [-2.138, 5.006, 21.597], [-1.562, 2.347, 21.536], [3.046, 3.304, 21.27], [-4.178, 3.3, 21.566], [0.992, 1.514, 21.566]]}}], "notes_on_the_results": {"notes": ["the relaxation of cell 1 stopped before it had settled, so those values aren't a fully relaxed interface's", "a negative interface energy may mean that the two crystals gain by reacting, or may come from where a free chemical potential was put in its range. The barrier is that of the arrangements found, and another search could give a different one", "the search could add or remove atoms at the chemical potentials given, as if from a reservoir, and the interface energy includes what that gained; had the two crystals been their only source, with pure elements left over, the same cells would give 0.00 J/m², or less if those elements reacted in turn"]}, "run_times": ["structure search with the learned potential PET-MAD, 2 runs (95 to 217 atoms): 619 to 1,202 s each on 16 vCPUs (AMD EPYC).", "r²SCAN relaxation in our DFT code (217 atoms): 1,087 s on 16 vCPUs (AMD EPYC).", "r²SCAN single point in our DFT code (217 atoms): 1,627 s on 16 vCPUs (AMD EPYC)."]}